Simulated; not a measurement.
{"formula": "TlCuSe", "space_group": "P4/nmm", "property": "one free layer's structure and bands, and the energy to peel it off the crystal", "method": {"name": "r²SCAN+rVV10, with HSE06 for the gap that is marked so", "program": "dft", "known_error": "In our tests its exfoliation energies lay within the wide scatter of measurements for three crystals and 35% under the one measurement for a fourth, the gaps of 11 monolayers were on average a fifth narrower than tunnelling spectra give on a substrate (which itself narrows them), and the ionisation energies of three dichalcogenides were within 0.15 eV of the usual values on a substrate, so that with the narrow gaps their affinities came out 0.4 to 0.6 eV too large, while wide-gap BN's ionisation energy was 1.5 eV too small. Those tests were all without HSE06."}, "notes": ["Energies are for each Å² that the layer has in the crystal.", "The layer's other figures leave out spin–orbit coupling.", "The layer was relaxed with about 14 Å of vacuum between its images, keeping its symmetry, and wasn't tested for distortions or unstable vibrations. Its cell is converged to about 0.3% by its stress, with any steps made between relaxations in fixed cells.", "The space group and the ground state are the bulk crystal's, as are the sizes of the errors in the later notes, though their warnings about the method hold for the layer too.", "The remaining notes are on the crystal's structure and ground state.", "r²SCAN+rVV10 puts Cu's and Ag's filled d levels too high, so such a compound's gap is typically 0.6 to 1.1 eV too narrow, and can close."], "caution": "Some of these results are doubtful; see the notes after them.", "structure": {"free_layer": {"layer_group_in_its_standard_setting": "p4/nmm", "cell": {"a": 3.946, "b": 3.946, "gamma": 90.0}, "columns": ["element", "x", "y", "height_Å"], "atoms": [["Tl", 0.5, 0.5, -2.98], ["Tl", 0.0, 0.0, 2.98], ["Cu", 0.0, 0.5, 0.0], ["Cu", 0.5, 0.0, 0.0], ["Se", 0.0, 0.0, -1.536], ["Se", 0.5, 0.5, 1.536]], "relaxed_in": "r²SCAN+rVV10"}, "bulk_crystal": {"origin_choice": 2, "cell": {"a": 4.008, "c": 8.336}, "sites": [["Tl", "2c", 0.25, 0.25, 0.3475], ["Cu", "2a", 0.75, 0.25, 0], ["Se", "2c", 0.25, 0.25, 0.8201]], "relaxed_in": "r²SCAN+rVV10", "starting_structure": "a calculated one from the Open Quantum Materials Database"}}, "values": {"exfoliation_energy_meV_per_Å2": 27.9, "exfoliation_energy_meV_per_atom": 75, "layer_band_gap_eV": 0.93, "layer_gap_is_direct": false, "layer_least_direct_gap_eV": 1.11, "layer_valence_top_at": "a point 0.3 of the way from Γ to M", "layer_conduction_bottom_at": "Γ", "layer_band_gap_hse06_eV": 1.37, "layer_band_gap_with_spin_orbit_eV": 0.88, "layer_ionisation_energy_eV": 3.34, "layer_electron_affinity_eV": 2.41, "layer_magnetic_order": "none", "layer_thickness_between_outermost_nuclei_Å": 5.96, "layer_strain_when_freed_percent": -1.5, "layer_spacing_in_the_crystal_Å": 8.34, "shortest_contact_between_layers_Å": 3.81}, "ground_state": {"method": "r²SCAN+rVV10", "program": "dft", "energy_above_hull_meV_per_atom": 26, "magnetic_order": "none"}, "notes_on_the_results": {"notes": ["Where the edges lie is less sure than the gap, since other valleys may come close.", "In HSE06, by the DFT code, at the same positions and without spin–orbit coupling, the layer's gap is 1.37 eV, indirect by 0.27 eV. The crystal's gap in HSE06 is 0.39 eV.", "In the DFT code's r²SCAN+rVV10, the layer's gap is 0.88 eV with spin–orbit coupling and 0.92 eV without.", "The shortest contact between the crystal's layers is Tl–Tl, which may be partly a chemical bond, unlike those in the van der Waals crystals of our tests.", "The remaining notes are on the crystal's structure and ground state.", "Another structure of this formula, one built by analogy with a form of TlAgSe, in space group Pnma, lies 11 meV per atom below the crystal."]}, "run_times": {"this_property": ["r²SCAN+rVV10 single point, 4 runs (6 atoms): from 8 s (50 k-points) to 26 s (1,568 k-points) on 4 vCPUs (AMD EPYC), summing to 62 s.", "r²SCAN+rVV10 single point (6 atoms, 1,568 k-points): 20 s on 16 vCPUs (AMD EPYC).", "r²SCAN+rVV10 relaxation in a fixed cell, 3 runs (6 atoms, 196 k-points, cell with vacuum): from 10 s (4 steps) to 11 s (5 steps) on 16 vCPUs (AMD EPYC), summing to 31 s.", "r²SCAN+rVV10 single point with band energies, 6 runs (6 atoms, 64 k-points, cell with vacuum): from 10 s (bands at 15 k-points) to 19 s (bands at 63 k-points) on 4 vCPUs (AMD EPYC), summing to 82 s.", "HSE06 single point with band energies, 2 runs (6 atoms): 25 s (128 k-points, bands at 4 k-points) and 29 s (50 k-points, bands at 6 k-points) on 16 vCPUs (AMD EPYC).", "HSE06 single point, 2 runs (6 atoms): 24 s (128 k-points) and 44 s (50 k-points) on 16 vCPUs (AMD EPYC).", "r²SCAN+rVV10+SOC single point with band energies (6 atoms, 50 k-points, bands at 14 k-points): 11 s on 16 vCPUs (AMD EPYC).", "Together these used 59 vCPU-minutes."]}}